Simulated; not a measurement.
{"formula": "Fe3Co5", "space_group": "C2", "property": "magnetic ground state among collinear orders", "method": {"name": "r²SCAN", "program": "dft", "known_error": "On metals of V to Ni other than oxides and halides in our tests, it told rightly whether a magnet has a net moment or is an antiferromagnet in 82 of 96, made strong magnets' net moments 14% too large on average, and gave moments to 13 of 22 that have no magnetic order. Its competing phases and elements may have used any of our builds. Put on one zero, their energies agreed within 0.13 meV per atom in nine of ten, but about one magnetic run in fifty ended in another state."}, "notes": ["The moments are spins alone, and a site's is that within a sphere whose radius is about 0.4 of its atom's shortest bond.", "A label such as Fe1 counts that element's sites, in the structure's order.", "Moments that are too large can reverse the polarisation's sign, as they do in iron.", "r²SCAN puts the magnetic metals Cr, Fe and Co too low in energy beside many of their compounds, so one that has been made can seem unstable, most of all where that element is among its competing phases.", "In our tests r²SCAN made most magnetic metals' net moments too large, a few by over half. A weak moment can be several times too large, and even a large one may not be real."], "caution": "Some of these results are doubtful; see the notes after them.", "values": {"magnetic_order": "ferromagnetic", "kind_of_order_is_decided_in_this_method": true, "net_moment_μB_per_formula_unit": 18.18, "magnetisation_T": 2.34, "site_moments_μB": {"Fe1": 2.97, "Fe2": 3.01, "Co1": 2.03, "Co2": 2.07, "Co3": 2.04, "Co4": 2.0}, "spin_polarisation_at_fermi_level_percent": -53, "list_of_orders": [{"order": "parallel spins", "energy_meV_per_magnetic_atom": 0}, {"order": "spins opposed in none of the Co4–Fe1 pairs at 2.42 Å, all of the Co3–Fe2 pairs at 2.43 Å, none of the Co2–Fe2 pairs at 2.44 Å and none of the Co1–Co2 pairs at 2.45 Å", "energy_meV_per_magnetic_atom": 166}, {"order": "spins opposed in none of the Co4–Fe1 pairs at 2.42 Å, none of the Co3–Fe2 pairs at 2.43 Å, none of the Co2–Fe2 pairs at 2.44 Å and all of the Co1–Co2 pairs at 2.45 Å", "energy_meV_per_magnetic_atom": 167}, {"order": "spins opposed in all of the Co4–Fe1 pairs at 2.42 Å, all of the Co3–Fe2 pairs at 2.43 Å, none of the Co2–Fe2 pairs at 2.44 Å and none of the Co1–Co2 pairs at 2.45 Å", "energy_meV_per_magnetic_atom": 257}]}, "structure": {"cell": {"a": 4.896, "b": 8.007, "c": 4.896, "beta": 109.57}, "sites": [["Fe", "2a", 0, 0, 0], ["Fe", "4c", 0.2501, 0.2553, 0.2519], ["Co", "2a", 0, 0.5046, 0], ["Co", "2b", 0, 0.5062, 0.5], ["Co", "2b", 0, 1.0032, 0.5], ["Co", "4c", 0.2512, 0.7539, 0.2495]], "relaxed_in": "r²SCAN", "starting_structure": "a calculated one from the Alexandria database"}, "ground_state": {"method": "r²SCAN", "program": "dft", "energy_above_hull_meV_per_atom": 33}, "notes_on_the_results": {"notes": ["By their coarse meshes of k-points, the list's energies can be several meV off.", "The polarisation is averaged over about 0.1 eV, and is negative since it favours the minority spin.", "Another structure of this formula, one from Alexandria in space group Cmmm, lies 18 meV per atom below the crystal.", "This is the lowest state found from 48 collinear starts. The list's distances and energies, per Fe or Co atom, are from rougher runs with fewer k-points, on the structure relaxed from parallel spins. The list leaves out further states, from +217 up."]}}